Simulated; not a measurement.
{"formula": "Y6SbAs2Se3", "space_group": "C2/m", "property": "Bader charges", "method": {"name": "r²SCAN+rVV10, with Bader's analysis of the density", "program": "our DFT code", "known_error": "In our tests on over 100 crystals, our DFT code's and VASP's mean charges of an element differed by 0.01 e in the median, and by about 0.3 e at most, in perchlorates, where our DFT code's match a calculation with all the electrons."}, "notes": ["A Bader charge is not an oxidation state: in a salt it's usually smaller, and in an alloy it also counts how the atoms share the space.", "Our own script averages the atoms' charges, and gives any maximum of the density on a bond between two like atoms of a non-metal or metalloid to those atoms.", "Electrons between the atoms, as in an electride, count as an atom's unless the density has a maximum there.", "The values leave out spin–orbit coupling."], "structure": {"cell": {"a": 18.007, "b": 4.127, "c": 8.275, "beta": 103.07}, "sites": [["Y", "4i", 0.1708, 0, 0.0974], ["Y", "4i", 0.1707, 0, 0.5772], ["Y", "4i", 0.4954, 0, 0.739], ["Sb", "2a", 0, 0, 0], ["As", "4i", 0.3327, 0, 0.6649], ["Se", "2c", 0, 0, 0.5], ["Se", "4i", 0.3354, 0, 0.1669]], "relaxed_in": "r²SCAN+rVV10", "starting_structure": "a calculated one from the Alexandria database"}, "values": {"mean_charges_e": {"Y": 1.75, "Sb": -1.81, "As": -1.99, "Se": -1.56}, "mean_basin_volumes_Å3": {"Y": 16.0, "Sb": 38.4, "As": 33.4, "Se": 32.7}}, "ground_state": {"method": "r²SCAN+rVV10", "program": "our DFT code", "energy_above_hull_meV_per_atom": 16, "magnetic_order": "none"}, "run_times": {"this_property": ["Our DFT code, r²SCAN+rVV10 single point with Bader charges (12 atoms, 288 k-points): 21 s on 16 vCPUs (AMD EPYC)."]}}